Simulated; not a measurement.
{"formula": "Mg2Ag5In5", "space_group": "Pmmm", "property": "optical response and colour of a metal", "method": {"name": "r²SCAN", "program": "dft", "known_error": "In our tests on 21 metals, its reflectance near 633 nm missed the measured one by 4 percentage points in the median, but by 19 to 28 in copper, TiN and AuAl₂, and in an earlier test by 38 in VN."}, "notes": ["The spectrum is that of independent particles, without local fields or spin–orbit coupling. The free electrons' damping isn't calculated, but taken as 0.1 eV. The transitions between bands are smeared by 0.1 eV, and their lifetimes, which would smooth peaks and dips, are left out.", "A reflectance is a flat surface's at normal incidence, and the colour is that of its mirror reflection in daylight. They and ε are means over polarisations. The film is free-standing and has that mean ε, and the sunlight is AM1.5G. The sphere is far smaller than the wavelength, and a value for a range is a mean over photon energy.", "r²SCAN puts the filled d bands of Ag too high, so any transitions from them begin too low, in a true metal by some tenths of an eV.", "The lowest plasmon is taken as the first energy at which ε₁ rises through zero with an ε₂ under 2, or under 5 if that zero is sharp. The strongest peak of energy loss can lie far higher. Over 8 eV ε₁ often grazes zero, so the plasmon can be many eV wide, and another zero could have counted. Its energy hasn't been tested against measurement."], "values": {"unscreened_plasma_energy_of_free_electrons_eV": 6.38, "least_unscreened_plasma_energy_over_polarisations_eV": 5.42, "polarisation_of_plasmon_and_onset": "along b", "lowest_plasmon_eV": 9.62, "interband_onset_eV": null, "reflectance_percent": {"450 nm": 79, "550 nm": 80, "633 nm": 76, "650 nm": 76}, "permittivity_at_633_nm": {"ε1": -20, "ε2": 19}, "interband_ε2": {"0.5 eV": 111, "0.75 eV": 68, "1 eV": 36, "1.25 eV": 30, "1.5 eV": 26, "2 eV": 19, "3 eV": 6.0, "5 eV": 1.8}, "plasmonic_quality_−ε1/ε2_at_633_nm": 1.0, "colour_CIELAB": {"L*": 91, "a*": -1, "b*": 0, "C*": 1}, "sunlight_absorbed_by_an_opaque_piece_percent": 20, "daylight_through_a_10_nm_film_percent": 20, "width_of_hyperbolic_range_eV": 0.0, "absorption_of_a_small_sphere_in_water_um2_per_um3": {"400 to 700 nm": 10, "700 to 1350 nm": 2.8}, "mean_interband_ε2_from_800_to_2500_nm": 49}, "structure": {"cell": {"a": 4.648, "b": 6.225, "c": 9.401}, "sites": [["Mg", "1a", 0, 0, 0], ["Mg", "1g", 0, 0.5, 0.5], ["Ag", "1d", 0.5, 0, 0.5], ["Ag", "2q", 0, 0, 0.312], ["Ag", "2r", 0, 0.5, 0.184], ["In", "1f", 0.5, 0.5, 0], ["In", "4v", 0.5, 0.2557, 0.2666]], "relaxed_in": "r²SCAN", "starting_structure": "a guess, made by putting other elements into a known structure and scaling its cell"}, "ground_state": {"method": "r²SCAN", "program": "dft", "energy_above_hull_meV_per_atom": 206, "magnetic_order": "none"}, "notes_on_the_results": {"notes": ["The free electrons' plasma energy is 6.38 eV (6.4 along a, 7.2 along b and 5.4 along c). The plasmon is given for light polarised along b, where the crystal conducts best. With the transitions between bands, the lowest plasmon lies at 9.62 eV, where that polarisation's ε₁ rises through zero and ε₂, with the free electrons' part, is 0.90.", "For light polarised along b, the ε₂ of the transitions between bands is already over 1 at 0.3 eV, the lowest energy that is looked at, so no onset is given. A clear window, in which it stays under 1 just above the plasmon, is looked for only where the plasmon lies under 5 eV.", "At 633 nm, by axis, ε is −7.3 + 24i along a, −29 + 13i along b and −25 + 22i along c. Depending on the polarisation, it reflects 63% along a, 87% along b and 79% along c, a contrast of 24 points.", "Between 0.5 and 5 eV, a small sphere of it in water absorbs with its most prominent peak at 4.83 eV, where its cross-section for each volume is 282 μm² per μm³ and ε is −3.3 + 1.3i for the polarisation that absorbs most. The sphere's plasmon needs ε₁ near −3.5 and a small ε₂."]}, "run_times": {"this_property": ["r²SCAN single point with independent-particle optics (12 atoms, 210 k-points, 105-point k-mesh for the optics, 170 bands, k·p interpolation between the k-points): 2.1 min on 4 vCPUs (AMD EPYC)."]}}